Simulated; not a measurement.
{"formula": "K2TlSbCl6", "space_group": "R3", "property": "refractive index and optical absorption", "method": {"name": "r²SCAN with spin–orbit coupling, by independent particles, with the shift that would give HSE06's gap without the coupling, and without excitons, local fields or phonons", "program": "dft", "known_error": "In our tests it missed 15 measured gaps of compounds of Tl, Pb or Bi by 0.4 eV on average, mostly too low, and eight refractive indices were 4% too high."}, "notes": ["Each transition is smeared by 0.1 eV, which limits how well an onset is placed.", "In our tests on five halides of Tl or Pb, HSE06's gap with the coupling was 0.4 to 1.0 eV narrower than the measured one.", "The remaining notes are on the crystal's structure and ground state.", "Without spin–orbit coupling, the gap in r²SCAN+rVV10 of a halide of Tl or Pb is typically about 10% too narrow.", "With spin–orbit coupling a gap in r²SCAN+rVV10 is usually too narrow, so it needn't be nearer the real one than the gap without."], "values": {"refractive_index_at_long_wavelengths": 1.91, "electronic_permittivity": 3.64, "refractive_index_at_589_nm": 2.01, "refractive_index_at_589_nm_by_polarisation": {"across c": 2.02, "along c": 1.99}, "birefringence_at_long_wavelengths": 0.027, "birefringence_at_589_nm": 0.033, "abbe_number": 11, "onset_of_direct_absorption_at_1_per_μm_eV": 2.94, "onset_above_band_gap_eV": 0.05, "onset_of_direct_absorption_at_10_per_μm_eV": 3.61, "direct_absorption_at_589_nm_per_μm": 0, "efficiency_of_an_ideal_solar_cell_0.5_μm_thick_by_direct_absorption_percent": 5.1}, "structure": {"cell": {"a": 7.738, "c": 18.75}, "sites": [["K", "3a", 0, 0, 0], ["K", "3a", 0, 0, 0.486], ["Tl", "3a", 0, 0, 0.2141], ["Sb", "3a", 0, 0, 0.7046], ["Cl", "9b", 0.0051, 0.388, 0.4437], ["Cl", "9b", 0.0775, 0.6827, 0.2854]], "relaxed_in": "r²SCAN+rVV10", "starting_structure": "a calculated one from the Alexandria database"}, "ground_state": {"method": "r²SCAN+rVV10", "program": "dft", "energy_above_hull_meV_per_atom": 48, "magnetic_order": "none"}, "notes_on_the_results": {"notes": ["Every transition is moved up by 0.42 eV, which without the coupling would make the least direct gap 3.39 eV, as in HSE06. The coupling narrows r²SCAN's least direct gap by 0.48 eV, to 2.49 eV, which the shift makes 2.91 eV. It narrows r²SCAN's band gap by 0.51 eV, and the same change turns the 3.39 eV in HSE06 into 2.89 eV.", "The polarisations' onsets lie close together: their spread, from where one reaches 1 per μm to where all do, is 0.07 eV.", "Up to 10 eV, the mean ε₂, smoothed by 0.1 eV, has peaks of 3.5 at 4.5 eV, 4.0 at 6.2 eV and 1.9 at 8.0 eV.", "Sunlight (AM1.5G) offers 2.5 mA/cm² above the band gap of 2.89 eV, of which a film 500 nm thick on a mirror, with no reflection at its front, absorbs 2.1. With only the radiative loss of a perfect absorber with that gap, a film's efficiency would be 5.1%.", "Without the coupling, by the same functional and shift, absorption would reach 1 per μm at 3.39 eV, which is at its band gap of 3.39 eV; the spread between polarisations would be 0.08 eV; the index at 589 nm would be 1.98; the Abbe number would be 12.6; a film's efficiency would be 1.7%."]}, "run_times": {"this_property": ["r²SCAN single point, 2 runs (10 atoms): 11 s (3×3×3 k-mesh) and 19 s (5×5×5 k-mesh) on 4 vCPUs (Intel Xeon).", "r²SCAN single point with band energies, 2 runs (10 atoms, 3×3×3 k-mesh): 16 s (bands at 3 k-points) and 41 s (bands at 46 k-points) on 4 vCPUs (Intel Xeon).", "HSE06 single point with band energies (10 atoms, 3×3×3 k-mesh, bands at 1 k-point): 27 s on 16 vCPUs (Intel Xeon).", "r²SCAN+SOC single point with band energies (10 atoms, 3×3×3 k-mesh, with a search for the band edges over many further k-points): 14 s on 16 vCPUs (Intel Xeon).", "r²SCAN+SOC single point with independent-particle optics (10 atoms, 4×4×4 k-mesh, 12×12×12 k-mesh for the optics, 202 bands): 9.8 min on 16 vCPUs (Intel Xeon).", "r²SCAN single point with independent-particle optics (10 atoms, 4×4×4 k-mesh, 12×12×12 k-mesh for the optics, 101 bands): 2.4 min on 16 vCPUs (Intel Xeon).", "r²SCAN single point with independent-particle optics (10 atoms, 4×4×4 k-mesh, 101 bands, k·p interpolation between the k-points): 84 s on 4 vCPUs (Intel Xeon).", "Together these used 3.6 vCPU-hours."]}}